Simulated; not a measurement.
{"formula": "Ti4NbZn3", "space_group": "Pmmm", "property": "Bader charges", "method": {"name": "r²SCAN, with Bader's analysis of the density", "program": "our DFT code", "known_error": "In our tests on over 100 crystals, our DFT code's and VASP's mean charges of an element differed by 0.01 e in the median, and by about 0.3 e at most, in perchlorates, where our DFT code's match a calculation with all the electrons."}, "notes": ["Sites are numbered by element in the order of the structure's list, and are given only where an element's atoms differ by 0.05 e or more.", "A Bader charge is not an oxidation state: in a salt it's usually smaller, and in an alloy it also counts how the atoms share the space.", "Our own script averages the atoms' charges, and gives any maximum of the density on a bond between two like atoms of a non-metal or metalloid to those atoms.", "Electrons between the atoms, as in an electride, count as an atom's unless the density has a maximum there.", "The remaining notes are on the crystal's structure and ground state.", "r²SCAN can give a metal moments that are too large, or that the real one lacks, and can choose the wrong order."], "caution": "The crystal's structure or ground state is in some doubt; see the notes after the results.", "values": {"mean_charges_e": {"Ti": 0.98, "Nb": -0.72, "Zn": -1.07}, "charges_of_unlike_sites_e": {"Ti1": 0.92, "Ti2": 1.04}, "mean_basin_volumes_Å3": {"Ti": 12.3, "Nb": 21.6, "Zn": 18.9}}, "structure": {"cell": {"a": 2.918, "b": 3.607, "c": 12.1}, "sites": [["Ti", "2q", 0, 0, 0.133], ["Ti", "2q", 0, 0, 0.3797], ["Nb", "1f", 0.5, 0.5, 0], ["Zn", "1h", 0.5, 0.5, 0.5], ["Zn", "2t", 0.5, 0.5, 0.2546]], "relaxed_in": "r²SCAN", "starting_structure": "a calculated one from the Alexandria database"}, "ground_state": {"method": "r²SCAN", "program": "our DFT code", "energy_above_hull_meV_per_atom": 27, "magnetic_order": "antiferromagnetic", "kind_of_order_is_decided_in_this_method": false}, "notes_on_the_results": {"notes": ["The remaining notes are on the crystal's structure and ground state.", "The crystal's relaxation began in space group P4/mmm with 8 atoms in the primitive cell, and didn't keep that symmetry.", "The magnetic order is undecided, since a start with parallel spins from this structure ends lower.", "Against the structure on which the magnetic orders were first compared, the lowest one's relaxation strains the crystal by up to 11.0%.", "Relaxed from the crystal's structure, a start with parallel spins ends as low or lower, so the magnetic order is in doubt."]}, "run_times": {"this_property": ["Our DFT code, r²SCAN single point with Bader charges (16 atoms, 384 k-points, spin-polarised): 50 s on 16 vCPUs (AMD EPYC)."]}}